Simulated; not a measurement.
{"formula": "ZnTa2O6", "space_group": "P4_2/mnm", "property": "electronic permittivity and Born charges", "method": {"name": "HSE06 perturbation theory, with the ions held, on the structure from r²SCAN", "program": "dft", "known_error": "In our tests of HSE06 on 19 crystals without moments, the electronic permittivity was typically 2% from the measured one, and at worst 35% too low."}, "notes": ["The indices and the reflectance, at normal incidence, hold well below the gap and above the vibrations, and the polarisability is by Clausius and Mossotti's relation. A single permittivity is a mean over directions, and the single index and the reflectance follow from the mean electronic permittivity. The principal indices are listed lowest first, and the birefringence is their spread.", "Tensors have x along a and y in the plane of a and b, and a Born tensor is that of the atom at its site's listed position, with a row for each direction of the field. An element's sites are numbered in the structure's order.", "The structure's stability wasn't tested in HSE06.", "The values leave out spin–orbit coupling.", "The remaining notes are on the crystal's structure and ground state.", "In a wide-gap oxide of Ti, V, Nb, Ta, Mo or W, the gap in r²SCAN is typically 0 to 15% below the measured edge of absorption, by our tests."], "structure": {"cell": {"a": 4.739, "c": 9.189}, "sites": [["Zn", "2a", 0, 0, 0], ["Ta", "4e", 0, 0, 0.332], ["O", "4f", 0.3109, 0.3109, 0], ["O", "8j", 0.2957, 0.2957, 0.323]], "relaxed_in": "r²SCAN", "starting_structure": "a calculated one from the Materials Cloud three-dimensional crystals database, as copied in the data set Massive Atomic Diversity"}, "values": {"electronic_permittivity": 4.69, "refractive_index": 2.16, "principal_refractive_indices": [2.139, 2.139, 2.216], "birefringence": 0.077, "reflectance_below_the_gap": 0.135, "electronic_polarisability_Å3_per_formula_unit": 13.6, "electronic_permittivity_tensor": [[4.57, 0, 0], [0, 4.57, 0], [0, 0, 4.91]], "born_charges_e": [{"site": "Zn", "mean": 2.65, "tensor": [[2.58, 0.29, 0], [0.29, 2.58, 0], [0, 0, 2.8]]}, {"site": "Ta", "mean": 7.18, "tensor": [[6.94, 0.8, 0], [0.8, 6.94, 0], [0, 0, 7.65]]}, {"site": "O1", "mean": -2.66, "tensor": [[-2.01, -0.76, 0], [-0.76, -2.01, 0], [0, 0, -3.96]]}, {"site": "O2", "mean": -2.92, "tensor": [[-3.11, -1.77, 0.82], [-1.77, -3.11, 0.82], [0.73, 0.73, -2.54]]}]}, "ground_state": {"method": "r²SCAN", "program": "dft", "energy_above_hull_meV_per_atom": 7, "magnetic_order": "none"}, "notes_on_the_results": {"notes": ["The field's k-mesh was a little too coarse. So the response is corrected by two thirds of the change that r²SCAN shows from that mesh to a converged one, since HSE06's electronic permittivity changed by about that share in our tests. Uncorrected, its mean is 4.66.", "The remaining notes are on the crystal's structure and ground state.", "The crystal lies 7 meV per atom above another structure of this formula, a measured one (COD 2002311) in space group Pbcn."]}, "run_times": {"this_property": ["HSE06 single point (18 atoms, 18 k-points): 40 s on 16 vCPUs (AMD EPYC).", "HSE06 DFPT permittivity and Born charges with their ground state (18 atoms, 18 k-points): 2.0 min on 16 vCPUs (AMD EPYC).", "r²SCAN DFPT permittivity and Born charges with their ground state (18 atoms, 18 k-points): 38 s on 4 vCPUs (AMD EPYC).", "r²SCAN DFPT permittivity and Born charges with their ground state (18 atoms, 75 k-points, 144-point k-mesh for the field's response in a reduced basis): 33 s on 16 vCPUs (AMD EPYC).", "Together these used 53 vCPU-minutes."]}}